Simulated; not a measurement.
{"formula": "YFeF6", "space_group": "Fm-3m", "property": "altermagnetism and spin splitting", "method": {"name": "r²SCAN+U (U = 2.5 eV on Fe)", "program": "dft", "known_error": "Its classing of a given order agreed with a second analysis for all 137 antiferromagnets in our tests, so it is as sure as the calculated order and structure."}, "notes": ["In the calculated order, spins are opposed in half of the Fe–Fe pairs at 5.81 Å and in all at 8.22 Å. The real crystal's pattern can be another.", "The remaining notes are on the crystal's structure and ground state.", "In our tests on five chlorides and bromides, the gap in r²SCAN with a U was up to 1.5 eV too narrow. We have tested no fluoride, whose gap may be several eV too narrow.", "r²SCAN+U can choose the wrong magnetic order, or give one to a crystal that really has none."], "structure": {"cell": {"a": 8.215}, "sites": [["Y", "4a", 0, 0, 0], ["Fe", "4b", 0.5, 0.5, 0.5], ["F", "24e", 0.2644, 0, 0]], "relaxed_in": "r²SCAN+U (U = 2.5 eV on Fe)", "starting_structure": "a calculated one from the Alexandria database"}, "values": {"is_altermagnet": false, "largest_spin_moment_within_a_sphere_μB": 4.13}, "ground_state": {"method": "r²SCAN+U", "program": "dft", "energy_above_hull_meV_per_atom": 59, "magnetic_order": "antiferromagnetic"}, "notes_on_the_results": {"notes": ["It isn't an altermagnet, since a translation takes one spin's atoms to the other's, which makes the two spins' bands the same at every k-point. None of the orders that were searched is one."]}}